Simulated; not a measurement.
{"formula": "Ba2AgGa4Ge3", "space_group": "P-4m2", "property": "electric field gradients and quadrupole couplings", "method": {"name": "r²SCAN", "program": "dft", "known_error": "In our tests on 74 crystals, 83 quadrupole couplings of various elements lay typically 10% from the measured ones, and within 25% four times in five, though small ones can be far off."}, "notes": ["The gradients are for atoms at rest. Vzz is the tensor's principal value of largest size. A coupling is the size of eQVzz/h, for the isotope's tabulated quadrupole moment Q (Stone, IAEA, INDC(NDS)-0833, 2021). A site's number counts its element's sites in the structure's order."], "caution": "Some of these results are doubtful; see the notes after them.", "values": {"sites": {"Ba": {"Vzz_1e21_V_per_m2": -2.98, "asymmetry": 0.08, "isotope": "137Ba", "quadrupole_coupling_size_MHz": 17.0, "highest_NQR_line_MHz": 8.51}, "Ag": {"Vzz_1e21_V_per_m2": -6.21, "asymmetry": 0.0}, "Ga1": {"Vzz_1e21_V_per_m2": -3.51, "asymmetry": 0.0, "Vzz_axis": "along c", "isotope": "69Ga", "quadrupole_coupling_size_MHz": 14.5, "highest_NQR_line_MHz": 7.25}, "Ga2": {"Vzz_1e21_V_per_m2": -3.31, "asymmetry": 0.0, "Vzz_axis": "along c", "isotope": "69Ga", "quadrupole_coupling_size_MHz": 13.7, "highest_NQR_line_MHz": 6.84}, "Ga3": {"Vzz_1e21_V_per_m2": -5.11, "asymmetry": 0.25, "Vzz_axis": "at right angles to c", "isotope": "69Ga", "quadrupole_coupling_size_MHz": 21.1, "highest_NQR_line_MHz": 10.7}, "Ge1": {"Vzz_1e21_V_per_m2": -12.2, "asymmetry": 0.0, "isotope": "73Ge", "quadrupole_coupling_size_MHz": 58.0, "highest_NQR_line_MHz": 9.67}, "Ge2": {"Vzz_1e21_V_per_m2": null}}}, "structure": {"cell": {"a": 4.69, "c": 10.447}, "sites": [["Ba", "2g", 0, 0.5, 0.2504], ["Ag", "1a", 0, 0, 0], ["Ga", "1c", 0.5, 0.5, 0.5], ["Ga", "1d", 0, 0, 0.5], ["Ga", "2g", 0, 0.5, 0.8748], ["Ge", "1b", 0.5, 0.5, 0], ["Ge", "2g", 0, 0.5, 0.6235]], "relaxed_in": "r²SCAN", "starting_structure": "a calculated one from the Alexandria database"}, "ground_state": {"method": "r²SCAN", "program": "dft", "energy_above_hull_meV_per_atom": 76, "magnetic_order": "none"}, "notes_on_the_results": {"notes": ["In 10²¹ V/m², Vzz comes out as −0.37 (asymmetry 0.10) at Ge2. That isn't given as a value, since it changes much with the k-points.", "At Ga2, a coarser mesh of k-points changes the gradient by 5%.", "By Löwdin's projections, Ga1's p orbital along the axis of Vzz holds 0.70 electrons, and the two across it 0.58 each on average; Ga2's p orbital along the axis of Vzz holds 0.68 electrons, and the two across it 0.58 each on average; Ga3's p orbital along the axis of Vzz holds 0.88 electrons, and the two across it 0.66 each on average. These counts move charge from anions to cations, so they compare only between sites with like neighbours, and to about 0.03 electron. In our tests such counts followed large changes of a gradient, but not always those of about 10%.", "At Ba, Ag and Ge1, a coarser mesh of k-points may change the gradient by up to a quarter, or by 0.04 × 10²¹ V/m² where it is small."]}, "run_times": {"this_property": ["r²SCAN single point with electric field gradients (10 atoms, 1,690 k-points): 27 s on 16 vCPUs (AMD EPYC).", "r²SCAN single point with electric field gradients (10 atoms, 784 k-points): 53 s on 4 vCPUs (AMD EPYC).", "r²SCAN single point (10 atoms, 384 k-points): 45 s on 4 vCPUs (AMD EPYC).", "Together these used 14 vCPU-minutes."]}}